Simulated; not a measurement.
{"formula": "TaMoO4", "space_group": "I4_1md", "property": "surface energy and band edges", "of": {"face": "(1 1 0)", "termination": "2 O, with TaMo at 1.03 Å beneath it as cut"}, "method": {"name": "r²SCAN+U (U = 2.7 eV on Mo) on a slab", "program": "dft"}, "notes": ["Those differ slightly, which adds to the error of any difference between the runs, and can by itself fail a check.", "The cut breaks 7.0 Mo–O (1.96 Å) and 7.0 Ta–O (2.02 Å) bonds per nm², for the two new faces together.", "In the slab, the orbitals that have a U started from the crystal's own filling. The free atoms were slightly shaken. The outer ions' other fillings weren't searched, and one may lie lower.", "The slab is bare and stoichiometric. A learned potential (PET-OMat) chose its cut and starting positions, from which r²SCAN+U relaxed it.", "The values leave out spin–orbit coupling.", "The remaining notes are on the crystal's structure and ground state.", "The gap in r²SCAN+U may be too narrow, but a U on Mo or W can also open a gap in a crystal that is really a metal.", "r²SCAN+U can choose the wrong magnetic order, or give one to a crystal that really has none.", "A U can give moments to a compound with one d electron that really has none, as it does the metal SrVO₃, and VO₂, whose ions really pair."], "caution": "Some of these results are doubtful; see the notes after them.", "structure": {"cell": {"a": 6.888, "c": 5.902}, "sites": [["Ta", "4a", 0, 0, 0], ["Mo", "4a", 0, 0, 0.4732], ["O", "8b", 0, 0.2853, 0.47], ["O", "8b", 0, 0.2933, 0.9969]], "relaxed_in": "r²SCAN+U (U = 2.7 eV on Mo)", "starting_structure": "a guess, made by putting other elements into another crystal's structure, and relaxing or resizing it with learned potentials", "slab": {"atoms": 36, "thickness_A": 14.6, "surface_cell": {"a": 5.69, "b": 5.69, "gamma": 117.6}}}, "values": {"surface_energy_J_per_m2": null, "ionisation_energy_eV": null, "electron_affinity_eV": null}, "ground_state": {"method": "r²SCAN+U", "program": "dft", "energy_above_hull_meV_per_atom": 205, "magnetic_order": "ferromagnetic"}, "notes_on_the_results": {"notes": ["The slab, or the cell that it's set against, may not have kept the crystal's state of spins and orbitals. So its figures are unreliable, and none is given as a value.", "The remaining notes are on the crystal's structure and ground state.", "The crystal lies 205 meV per atom above another structure of this formula, one from our own calculations in space group P-42_1m.", "The gap depends on the magnetic order: on the k-points of the final runs in r²SCAN+U, an order with opposed spins at +5.3 meV per Mo has a gap about 0.4 eV wider than the given order's."], "on_the_method": {"known_error": "None applies, since it gives no value."}}, "run_times": {"this_property": ["The learned potential PET-OMat, first guess at the structure, which DFT may not use (12 atoms): 12 s on 4 vCPUs (AMD EPYC).", "The learned potential PET-OMat, screening and relaxations of candidate slabs, 3 runs (at most 96 atoms): from 57 s (1 face) to 5.1 min (13 faces) on 16 vCPUs, summing to 8.6 min.", "r²SCAN+U relaxation in a fixed cell (48 atoms, 16 k-points, spin-polarised, cell with vacuum, 7 steps): 28 min on 16 vCPUs (AMD EPYC).", "r²SCAN+U relaxation in a fixed cell (36 atoms, 16 k-points, spin-polarised, cell with vacuum, 9 steps): 27 min on 32 vCPUs (AMD EPYC).", "r²SCAN+U single point, 3 runs (12 atoms, spin-polarised): from 19 s (250 k-points) to 75 s (260 k-points) on 4 vCPUs (AMD EPYC), summing to 2.2 min.", "r²SCAN+U single point, 5 runs (spin-polarised, cell with vacuum): from 48 s (48 atoms, 9 k-points) to 14 min (72 atoms, 20 k-points) on 16 vCPUs (AMD EPYC), summing to 23 min.", "r²SCAN+U relaxation in a fixed cell, 3 runs (spin-polarised): from 38 s (12 atoms, 175 k-points, 6 steps) to 7.4 min (72 atoms, 16 k-points, cell with vacuum, 7 steps) on 16 vCPUs (AMD EPYC), summing to 8.9 min.", "r²SCAN+U single point with band energies (72 atoms, 25 k-points, bands at 29 k-points, spin-polarised, cell with vacuum): 9.5 min on 16 vCPUs (AMD EPYC).", "r²SCAN+U single point with band energies, 2 runs (12 atoms, bands at 1 k-point, spin-polarised): 9 s (45 k-points) and 12 s (5×5×5 k-mesh) on 4 vCPUs (AMD EPYC).", "HSE06 single point with band energies (12 atoms, 45 k-points, bands at 4 k-points, spin-polarised): 44 s on 16 vCPUs (AMD EPYC).", "PBEsol+U single point, 2 runs (12 atoms, 3×3×3 k-mesh, spin-polarised): 6 to 7 s each on 4 vCPUs (AMD EPYC).", "PBEsol+U search for the lowest filling of the orbitals (12 atoms, 3×3×3 k-mesh, spin-polarised, light settings): 56 s on 4 vCPUs (AMD EPYC).", "HSE06 single point with band energies (12 atoms, 45 k-points, bands at 4 k-points, spin-polarised): 5.7 min on 16 vCPUs (AMD EPYC).", "HSE06 single point (48 atoms, 9 k-points, spin-polarised, cell with vacuum): 1.8 h on 16 vCPUs (AMD EPYC).", "r²SCAN+U relaxation in a fixed cell, with its SCF unconverged (36 atoms, 16 k-points, spin-polarised, cell with vacuum): 8.0 min on 16 vCPUs (AMD EPYC).", "r²SCAN+U single point, with its SCF unconverged, 2 runs (72 atoms, 60 k-points, spin-polarised, cell with vacuum): 74 min to 2.5 h each on 32 vCPUs (AMD EPYC).", "r²SCAN+U single point, out of memory (72 atoms, 60 k-points, spin-polarised, cell with vacuum): 11 s on 32 vCPUs (AMD EPYC).", "Together these used 187 vCPU-hours.", "These runs were for 3 cuts of its faces together."]}}